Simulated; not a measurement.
{"formula": "NiFe2O4", "space_group": "Imma", "property": "the optical frequencies, with the atoms that move in each", "method": {"name": "lattice dynamics at Γ, starting from the crystal as relaxed in r²SCAN+D4", "program": "our DFT code", "run_in": "r²SCAN+D4", "as_run": ["Our DFT code calculated the vibrations at Γ from displacements in r²SCAN+D4, for the relaxed crystal, in its magnetic order."], "in_general": "The harmonic frequencies at the zone centre of the primitive cell are calculated in the ground state's own method and magnetic order, for a metal or an insulator. They leave out the longitudinal shift, anharmonicity and the rest of the zone, so they can't show that a crystal is stable. Against 15 or more crystals' measurements, r²SCAN's and HSE06's highest frequency was typically 2 or 3% off, more if soft. Our DFT code gives the force constants, or VASP the forces on displaced atoms, from which our own scripts take them. The scripts impose the crystal's symmetry and the acoustic sum rule, and find the modes.", "caveats": ["The real crystal is a cubic inverse spinel, with Ni and Fe mixed on the octahedral sites. This is an ordered model of it, in Imma, whose a and b axes lie at 45° to the cube's."]}, "notes": ["Our DFT code calculated the vibrations at Γ from displacements in r²SCAN+D4, for the relaxed crystal, in its magnetic order."], "values": {"lowest_optical_vibration_at_Γ_in_cm⁻¹": 132, "highest_vibration_at_Γ_without_the_longitudinal_shift_in_cm⁻¹": 667}, "structure": {"cell": {"a": 5.941, "b": 5.868, "c": 8.28}, "sites": [["Ni", "4a", 0, 0, 0], ["Fe", "4c", 0.25, 0.25, 0.25], ["Fe", "4e", 0, 0.25, 0.6211], ["O", "8h", 0, 0.0121, 0.2476], ["O", "8i", 0.2404, 0.25, 0.0077]], "relaxed_in": "r²SCAN+D4", "starting_structure": "a calculated one from the Materials Project"}, "notes_on_the_results": {"notes": ["Optical vibrations at Γ in cm⁻¹, each with the element that has the largest share of its kinetic energy: 132 (87% Fe), 137 (71% Fe), 145 (91% Fe), 158 (62% Ni), 168 (56% Ni), 196 (54% Fe), 201 (80% Ni), 203 (77% Fe), 208 (78% Fe), 214 (78% Fe), 214 (53% Ni), 297 (76% O), 303 (100% O), 304 (99% O), 312 (99% O), 320 (100% O), 325 (99% O), 329 (55% Ni), 330 (50% Fe), 333 (80% Fe), 354 (87% Fe), 357 (70% O), 359 (71% O), 367 (89% O), 383 (81% O), 386 (85% O), 452 (90% O), 453 (99% O), 462 (99% O), 463 (91% O), 467 (88% O), 543 (85% O), 551 (86% O), 558 (86% O), 564 (89% O), 567 (89% O), 583 (90% O), 656 (98% O), 667 (100% O). In a polar crystal these are the transverse frequencies.", "Each element's frequency in cm⁻¹, if one of its atoms moved in every primitive cell, all in step, with the other atoms held, as a root mean square over sites and directions: Ni 244, Fe 269 and O 441. The root mean square of all the frequencies at Γ, with the three acoustic ones as zero, is 375 cm⁻¹."]}, "run_times": {"this_calculation": ["Our DFT code, r²SCAN+D4 finite-difference Γ-point phonons with their ground state (14 atoms, 144 k-points, spin-polarised): 16 min on 16 vCPUs (Intel Xeon)."]}}